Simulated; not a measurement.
{"formula": "Ti2MoB2", "space_group": "P4/mbm", "property": "Bader charges", "method": {"name": "r²SCAN, with Bader's analysis of the density", "program": "our DFT code", "known_error": "In our tests on over 100 crystals, our DFT code's and VASP's mean charges of an element differed by 0.01 e in the median, and by about 0.3 e at most, in perchlorates, where our DFT code's match a calculation with all the electrons."}, "notes": ["A Bader charge is not an oxidation state: in a salt it's usually smaller, and in an alloy it also counts how the atoms share the space.", "Our own script averages the atoms' charges, and gives any maximum of the density on a bond between two like atoms of a non-metal or metalloid to those atoms.", "Electrons between the atoms, as in an electride, count as an atom's unless the density has a maximum there."], "values": {"mean_charges_e": {"Ti": 1.42, "Mo": -0.22, "B": -1.31}, "mean_basin_volumes_Å3": {"Ti": 8.9, "Mo": 16.6, "B": 11.4}}, "structure": {"cell": {"a": 6.021, "c": 3.159}, "sites": [["Ti", "4g", 0.1828, 0.6828, 0], ["Mo", "2b", 0, 0, 0.5], ["B", "4h", 0.3946, 0.8946, 0.5]], "relaxed_in": "r²SCAN", "starting_structure": "a calculated one from the Alexandria database"}, "ground_state": {"method": "r²SCAN", "program": "our DFT code", "energy_above_hull_meV_per_atom": 21, "magnetic_order": "none"}, "run_times": {"this_property": ["Our DFT code, r²SCAN single point with Bader charges (10 atoms, 704 k-points): 21 s on 4 vCPUs (AMD EPYC)."]}}